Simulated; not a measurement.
{"formula": "Ba2In3Sn", "space_group": "Pmm2", "property": "electric field gradients and quadrupole couplings", "method": {"name": "r²SCAN", "program": "our DFT code", "known_error": "In our tests on 74 crystals, 83 quadrupole couplings of various elements lay typically 10% from the measured ones, and within 25% four times in five, though small ones can be far off."}, "notes": ["The gradients are for atoms at rest. Vzz is the tensor's principal value of largest size. A coupling is the size of eQVzz/h, for the isotope's tabulated quadrupole moment Q (Stone, IAEA, INDC(NDS)-0833, 2021). A site's number counts its element's sites in the structure's order.", "Spin–orbit coupling is left out, which can move the gradients at and beside In and Sn. In our tests it moved some heavy elements' by next to nothing, and Bi's in Bi₂Se₃ by over half."], "caution": "Some of these results are doubtful; see the notes after them.", "values": {"sites": {"Ba1": {"Vzz_1e21_V_per_m2": 1.58, "asymmetry": 0.53, "isotope": "137Ba", "quadrupole_coupling_size_MHz": 9.02, "highest_NQR_line_MHz": 4.71}, "Ba2": {"Vzz_1e21_V_per_m2": 2.15, "asymmetry": 0.45, "isotope": "137Ba", "quadrupole_coupling_size_MHz": 12.3, "highest_NQR_line_MHz": 6.35}, "In1": {"Vzz_1e21_V_per_m2": 3.69, "asymmetry": 0.73, "Vzz_axis": "along a", "isotope": "115In", "quadrupole_coupling_size_MHz": 68.9, "highest_NQR_line_MHz": 11.0}, "In2": {"Vzz_1e21_V_per_m2": -3.33, "asymmetry": 0.9, "Vzz_axis": "along a", "isotope": "115In", "quadrupole_coupling_size_MHz": 62.2, "highest_NQR_line_MHz": 9.66}, "In3": {"Vzz_1e21_V_per_m2": -6.16, "asymmetry": 0.26, "Vzz_axis": "along a", "isotope": "115In", "quadrupole_coupling_size_MHz": 115, "highest_NQR_line_MHz": 19.1}, "Sn": {"Vzz_1e21_V_per_m2": -9.88, "asymmetry": 0.33}}}, "structure": {"cell": {"a": 4.893, "b": 5.2, "c": 8.453}, "sites": [["Ba", "1a", 0, 0, 0], ["Ba", "1c", 0.5, 0, 0.4918], ["In", "1b", 0, 0.5, 0.3349], ["In", "1b", 0, 0.5, 0.6663], ["In", "1d", 0.5, 0.5, 0.8235], ["Sn", "1d", 0.5, 0.5, 0.1597]], "relaxed_in": "r²SCAN", "starting_structure": "a calculated one from the Alexandria database"}, "ground_state": {"method": "r²SCAN", "program": "our DFT code", "energy_above_hull_meV_per_atom": 32, "magnetic_order": "none"}, "repeats": [{"of": "a calculation of field gradients", "report": ["Electric field gradients at In, by VASP in r²SCAN, for the crystal at rest. Vzz is the tensor's principal value of largest size, in 10²¹ V/m², and η its asymmetry. C_Q is the size of eQVzz/h, for ¹¹⁵In, which has spin 9/2 and Q = +772 mb. Every atom is held where it was in our DFT code's calculation of the field gradients.", "In1: Vzz = +3.51 along a and η = 0.75, so ¹¹⁵In has C_Q = 65.5 MHz and its highest NQR line at 10.4 MHz.", "In2: Vzz = −3.26 along a and η = 0.92, so ¹¹⁵In has C_Q = 60.9 MHz and its highest NQR line at 9.42 MHz.", "In3: Vzz = −5.88 along a and η = 0.27, so ¹¹⁵In has C_Q = 110 MHz and its highest NQR line at 18.2 MHz.", "Of these sites In3 counts, since its gradient is the largest.", "Vzz at other sites: Ba1 +1.51, Ba2 +2.10, Sn −9.43.", "Spin–orbit coupling is left out, which can move the gradients at and beside In and Sn.", "In our tests in r²SCAN, gradients of over 10²¹ V/m² differed between the two codes by 2.5% in the median, and by 14% or more at one site in ten.", "The number of sites follows from the structure, which the repeat holds, so it isn't checked."]}], "notes_on_the_results": {"notes": ["By Löwdin's projections, In1's p orbital along the axis of Vzz holds 0.67 electrons, and the two across it 0.78 each on average; In2's p orbital along the axis of Vzz holds 0.75 electrons, and the two across it 0.77 each on average; In3's p orbital along the axis of Vzz holds 0.77 electrons, and the two across it 0.74 each on average. These counts move charge from anions to cations, so they compare only between sites with like neighbours, and to about 0.03 electron. In our tests an imbalance of under 0.2 electron followed the gradient poorly.", "At Ba1, Ba2 and Sn, a coarser mesh of k-points may change the gradient by up to a quarter, or by 0.04 × 10²¹ V/m² where it is small.", "Where the asymmetry is near 1, Vzz's sign and axis say little."]}, "run_times": {"this_property": ["Our DFT code, r²SCAN single point with electric field gradients, 2 runs (6 atoms): 11 s (900 k-points) and 26 s (1,848 k-points) on 16 vCPUs (AMD EPYC).", "Our DFT code, r²SCAN single point (6 atoms, 392 k-points): 38 s on 4 vCPUs (Intel Xeon).", "Together these used 12 vCPU-minutes."]}}